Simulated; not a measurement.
{"formula": "NaGeO(AsO4)", "space_group": "C2/c", "property": "Bader charges", "method": {"name": "r²SCAN, with Bader's analysis of the density", "program": "our DFT code", "known_error": "In our tests on over 100 crystals, our DFT code's and VASP's mean charges of an element differed by 0.01 e in the median, and by about 0.3 e at most, in perchlorates, where our DFT code's match a calculation with all the electrons."}, "notes": ["A Bader charge is not an oxidation state: in a salt it's usually smaller, and in an alloy it also counts how the atoms share the space.", "Our own script averages the atoms' charges, and gives any maximum of the density on a bond between two like atoms of a non-metal or metalloid to those atoms.", "The remaining notes are on the crystal's structure and ground state.", "The gap in r²SCAN is typically 20 to 30% too narrow, by our tests."], "structure": {"cell": {"a": 6.572, "b": 8.673, "c": 6.771, "beta": 113.42}, "sites": [["Na", "4e", 0, 0.3285, 0.25], ["Ge", "4a", 0, 0, 0], ["As", "4e", 0, 0.6847, 0.25], ["O", "4e", 0, 0.0683, 0.25], ["O", "8f", 0.1076, 0.2045, 0.6095], ["O", "8f", 0.191, 0.4335, 0.9259]], "relaxed_in": "r²SCAN", "starting_structure": "a calculated one from the Alexandria database"}, "values": {"mean_charges_e": {"Na": 0.89, "Ge": 2.61, "As": 2.85, "O": -1.27}, "mean_basin_volumes_Å3": {"Na": 7.8, "Ge": 6.1, "As": 7.4, "O": 13.4}}, "ground_state": {"method": "r²SCAN", "program": "our DFT code", "energy_above_hull_meV_per_atom": 0, "magnetic_order": "none"}, "run_times": {"this_property": ["Our DFT code, r²SCAN single point with Bader charges (16 atoms, 245 k-points): 25 s on 16 vCPUs (Intel Xeon)."]}}